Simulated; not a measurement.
{"formula": "Rb2LiTaSe4", "space_group": "Fddd", "property": "relaxed structure and formation energy", "method": {"name": "r²SCAN+rVV10", "program": "dft"}, "notes": ["A learned potential took the relaxation's first steps, and DFT finished it. No distortion of lower symmetry was looked for, except any that an order of spins or orbitals brings, so the crystal may be unstable against one.", "The values with spin–orbit coupling rest on a further run, with no atom moved. All the others leave it out.", "The hull is built from a list of measured and predicted phases of these elements, in the same method. Most of those were relaxed by a learned potential and then loosely by DFT, which in a few left the potential's cell as it was.", "In our tests the cohesive energies of 22 transition metals missed by 0.4 eV per atom on average, and a compound carries its elements' errors in proportion.", "The formation energy is relative to bcc Rb, bcc Li, bcc Ta and trigonal Se.", "The gap in r²SCAN+rVV10 is typically 20 to 30% too narrow, by our tests."], "values": {"formation_energy_eV_per_atom": -1.281, "energy_above_hull_meV_per_atom": 25, "cohesive_energy_eV_per_atom": 4.08, "band_gap_eV": 2.34, "gap_is_direct": false, "least_direct_gap_eV": 2.4, "density_g_per_cm3": 4.43, "volume_Å3_per_atom": 31.61, "magnetic_order": "none", "formation_energy_with_spin_orbit_eV_per_atom": -1.28, "band_gap_with_spin_orbit_eV": 2.32, "least_direct_gap_with_spin_orbit_eV": 2.38, "dimensions_of_bonding": 3, "is_polar": false, "nearest_neighbours_Å": {"Ta–Se": 2.4, "Li–Se": 2.51, "Rb–Se": 3.58}, "neighbours": {"Rb": "8 Se (2 at 3.58, 2 at 3.69 and 4 at 3.73 Å)", "Li": "4 Se at 2.51 Å [LiSe₄ tetrahedron, angles 101 to 115°]", "Ta": "4 Se at 2.40 Å [TaSe₄ tetrahedron]", "Se": "1 Ta at 2.40 Å, 1 Li at 2.51 Å and 4 Rb (1 at 3.58, 1 at 3.69 and 2 at 3.73 Å)"}, "shortest_distances_of_other_pairs_Å": {"Li–Ta": 3.02}, "lowest_mixture_of_other_formulas": [{"formula": "Rb3TaSe4", "space_group": "Pnma", "share_of_atoms": 0.5, "formation_energy_eV_per_atom": -1.35, "structure_is_by_analogy": true}, {"formula": "RbTaSe3", "space_group": "Cmc2_1", "share_of_atoms": 0.312, "formation_energy_eV_per_atom": -1.128, "structure_is_by_analogy": true}, {"formula": "Li2Se", "space_group": "Fm-3m", "share_of_atoms": 0.188, "formation_energy_eV_per_atom": -1.42, "structure_is_from": "the Materials Project"}], "energy_above_that_mixture_meV_per_atom": 13}, "structure": {"origin_choice": 2, "cell": {"a": 6.031, "b": 13.653, "c": 24.566}, "sites": [["Rb", "16g", 0.125, 0.125, 0.3026], ["Li", "8a", 0.125, 0.125, 0.125], ["Ta", "8b", 0.125, 0.125, 0.625], ["Se", "32h", 0.1095, 0.2733, 0.8202]], "relaxed_in": "r²SCAN+rVV10", "before_relaxation": {"source": "a calculated one from the Alexandria database", "space_group": "Fddd", "origin_choice": 2, "cell": {"a": 6.118, "b": 14.161, "c": 25.31}, "sites": [["Rb", "16g", 0.125, 0.125, 0.3039], ["Li", "8a", 0.125, 0.125, 0.125], ["Ta", "8b", 0.125, 0.125, 0.625], ["Se", "32h", 0.1071, 0.2759, 0.8211]]}}, "notes_on_the_results": {"notes": ["Through its 4 Se, Li shares edges with 2 Ta. Through its 4 Se, Ta shares edges with 2 Li. That count leaves out Rb.", "The crystal lies 25 meV per atom above another structure of this formula, one built by analogy with a form of Rb₂CuTaSe₄, in space group Fddd too but with its atoms arranged differently. That structure has a formation energy of −1.305 eV per atom and 31.7 Å³ per atom, and is listed with 16 atoms in its primitive cell. On its own mesh of k-points, that structure's gap is 2.5 eV in r²SCAN+rVV10.", "The relaxed crystal is itself among the listed phases, one from Alexandria.", "No moments survive from a start with parallel spins.", "The band gap is indirect, from a point near k = (0.52, 0, 0) to Γ. The least direct gap lies at Γ. Here k is in the reciprocal axes of the conventional cell."], "on_the_method": {"known_error": "On compounds with a large volume per atom in our tests, it missed measured formation enthalpies by 0.06 eV per atom and volumes by 1.7% on average. Its competing phases and elements may have used any of our builds. Put on one zero, their energies agreed within 0.13 meV per atom in nine of ten, but about one magnetic run in fifty ended in another state."}}, "run_times": {"relaxation_and_ground_state": ["The learned potential PET-MAD, first guess at the structure, which DFT may not use (16 atoms): 13 s on 4 vCPUs (AMD EPYC).", "r²SCAN+rVV10 single point, 2 runs (16 atoms): 8 s (15 k-points) and 15 s (20 k-points, spin-polarised) on 4 vCPUs (AMD EPYC).", "r²SCAN+rVV10 single point (16 atoms, 80 k-points): 6 s on 16 vCPUs (AMD EPYC).", "r²SCAN+rVV10 relaxation (16 atoms, 20 k-points, 6 steps): 7 s on 16 vCPUs (AMD EPYC).", "r²SCAN+rVV10 single point with band energies, 3 runs (16 atoms, 20 k-points): from 9 s (bands at 45 k-points) to 15 s (bands at 15 k-points) on 16 vCPUs, summing to 35 s.", "r²SCAN+rVV10+SOC single point with band energies (16 atoms, 15 k-points, bands at 11 k-points): 11 s on 16 vCPUs (AMD EPYC).", "Together these used 18 vCPU-minutes."]}}